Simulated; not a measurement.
{"formula": "ZrCo4As2", "space_group": "P4_2/mnm", "property": "altermagnetism and spin splitting", "method": {"name": "r²SCAN", "program": "dft", "known_error": "Its classing of a given order agreed with a second analysis for all 137 antiferromagnets in our tests, so it is as sure as the calculated order and structure."}, "notes": ["The remaining notes are on the crystal's structure and ground state.", "r²SCAN puts the magnetic metals Cr, Fe and Co too low in energy beside many of their compounds, so one that has been made can seem unstable, most of all where that element is among its competing phases.", "r²SCAN can give a metal moments that are too large, or that the real one lacks, and can choose the wrong order."], "caution": "The crystal's structure or ground state is in some doubt; see the notes after the results.", "structure": {"cell": {"a": 7.036, "c": 3.762}, "sites": [["Zr", "2a", 0, 0, 0], ["Co", "8i", 0.1495, 0.5891, 0], ["As", "4f", 0.2856, 0.2856, 0]], "relaxed_in": "r²SCAN", "starting_structure": "a calculated one, made by putting other elements into a structure from the Materials Project or the Crystallography Open Database and relaxing it with the learned potential PET-OMat"}, "values": {"is_altermagnet": false, "largest_spin_moment_within_a_sphere_μB": 1.58, "best_other_order_less_best_altermagnet_meV_per_magnetic_atom": -33}, "ground_state": {"method": "r²SCAN", "program": "dft", "energy_above_hull_meV_per_atom": 41, "magnetic_order": "antiferromagnetic"}, "notes_on_the_results": {"notes": ["In the calculated order, spins are parallel out to 2.56 Å, and opposed in half of the Co–Co pairs at 2.60 Å and in none at 3.76 Å. The real crystal's pattern can be another.", "It isn't an altermagnet, since a translation takes one spin's atoms to the other's, which makes the two spins' bands the same at every k-point. Of the orders that were searched, the best altermagnet lies 33 meV per Co higher. That compares the best order of each sort on the structure and k-points of the search's rougher runs, and so leaves out what each gains by relaxing.", "The remaining notes are on the crystal's structure and ground state.", "In its magnetic order, a distortion strains the crystal by up to 0.8% and shifts atoms by up to 0.02 Å, which is averaged out in the structure that is given."]}}